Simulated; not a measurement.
{"fragment": "AlCpI", "formula": "AlC5H5I", "abbreviations": {"Cp": "cyclopentadienyl, C5H5"}, "face": "IrAl(110)", "about": "Part of a network of reactions for the thermal atomic layer deposition of IrAl on itself. The slab was cut from the crystal at rev-vdW-DF2's lattice (a = 3.006 Å), and is 6.5 Å thick, with its lowest 50% of atoms held and Al and Ir outermost. In rev-vdW-DF2 it had the lowest surface energy, by only 1 to 3%, of 8 endings of 5 low-index faces that aren't polar, each in its smallest cell, at chemical potentials midway between those of the film's equilibria with its two neighbouring solids. In rev-vdW-DF2's tests of this slab with Cl, CO and an adatom, a finer k-mesh than the energies' moved an energy of adsorption by up to 0.04 eV (2.2%), a wider cell (where the site was the same) by 0.02 eV (1.0%), and more held layers by 0.08 eV (4.1%), where the percentages are of those energies' mean size.", "method": "Plane-wave PAW DFT. rev-vdW-DF2 made the structures and vibrations, from starts that learned potentials proposed, and r²SCAN+rVV10, optB88-vdW and RPBE are single points on those structures. optB88-vdW is close kin to rev-vdW-DF2, so their agreement shows little, and RPBE has no dispersion, so it binds large fragments too weakly. A star marks what is adsorbed. Each fragment is alone in its cell on a clean face, where a film that grows is crowded and rough. Energies are electronic, with no zero-point energy unless they say so. The slab is Al32Ir32, with its lowest 32 atoms held, in a cell of 1.02 nm² by 22.5 Å, with a dipole correction. Its k-mesh is 2×2 shifted for structures and 3×3 for energies, which are extrapolated from a Gaussian smearing of 0.2 eV. Each energy had a search for lower electronic states. rev-vdW-DF2's also tested for a magnet, and the other methods have spin only where it found one. Free molecules and solids were relaxed in rev-vdW-DF2 too, in cells and meshes of their own, and each method has one cutoff for them and the slab. Atoms count as bonded within 1.22 times the sum of their covalent radii plus 0.1 Å, and hollows of different stacking aren't told apart. Wavenumbers are with the slab held still, so by the reduced mass the stretch of a bond to one of its atoms is too low, by up to about half where that atom is much the lighter.", "search": "The learned potential PET-MAD relaxed 112 starts, which were made by docking it at random sites. It then tried 96 changes to the lowest. Another learned potential relaxed 144 more starts. DFT relaxed 2 of the proposed structures.", "known_errors": ["Against 9 binding energies of H, O and small molecules on Ru, Rh and Ir, derived from measurements, the mean absolute error was 0.33 eV (29% of the mean size) in rev-vdW-DF2, 0.49 (43%) in r²SCAN+rVV10, 0.33 (29%) in optB88-vdW and 0.29 (25%) in RPBE. In rev-vdW-DF2, all of them were too strong. RPBE's error is mostly that of NH₃ and two alkanes, which it binds too weakly or not at all. In rev-vdW-DF2, 7 differences between them of over 0.2 eV (0.61 on average) were 25% off, and 100% had the right sign. So rev-vdW-DF2 missed our pass mark (0.2 eV and 25%, with differences under 50% off and 85% right in sign). Trends between faces are barely tested. No measured case had a halogen, a precursor or a large ligand, or was on Mo or a compound.", "In all 26 whole reactions that were checked against tabulated enthalpies (of metal halides, carbonyls and RuO₄), all four methods put the way from the gaseous precursor to the film too far uphill, by a mean 1.6 to 1.9 eV a molecule (47% to 57% of the mean size). Their spread doesn't show this error, and how it's shared among the steps is unknown.", "A random 75 early fragments were searched again, about three times as hard and from another seed. In rev-vdW-DF2 that found a state over 0.1 eV lower (3% of a mean formation energy) in 6 of them, by at most 0.8 eV. The larger ones among them had had about 50 to 65 starts on PET-MAD, where later ones have 112."], "first_starts_that_became_something_else_on_PET-MAD": {"Al(Cp)* + I*": 69, "AlI* + (Cp)*": 1}, "formation_energy_eV": {"reaction": "Al(solid) + 5 CH4(g) + HI(g) → AlCpI* + 8 H2(g)", "rev-vdW-DF2": 1.6, "r²SCAN+rVV10": 1.81, "optB88-vdW": 1.67, "RPBE": 3.74, "range": "2.14 eV, 97% of their mean size (0.21 eV without RPBE)", "signs": "agree"}, "in_rev-vdW-DF2": {"bonded": "Al to 2 Al and 2 Ir; C to 1 Ir (×4); C to 1 Al", "bonds_to_the_slab_Å": {"Al1–Ir(s)": [2.52, 2.52], "Al1–Al(s)": [2.56, 3.11], "C2–Ir(s)": [2.23], "C4–Ir(s)": [2.22], "C6–Ir(s)": [2.22], "C8–Ir(s)": [2.23], "C10–Al(s)": [2.35]}, "own_bonds_Å": {"C2–C4": 1.45, "C4–C6": 1.5, "C6–C8": 1.45, "Al1–C10": 2.17, "C2–C10": 1.52, "C8–C10": 1.52, "Al1–I12": 2.53}, "bader_charge_e": 0.28, "bader_charges_e": {"Al1": 2.0, "C2": -0.13, "C4": -0.15, "C6": -0.15, "C8": -0.13, "C10": -0.69, "I12": -0.72}, "work_function_eV": {"clean": 5.22, "with_it": 4.87}, "d_band_centre_of_the_bonded_atoms_when_clean_eV": -1.69, "largest_move_of_a_slab_atom_Å": 0.16, "wavenumbers_cm-1": "22 32 101 155 158 167 242 254 304 380 384 436 548 583 737 750 857 863 863 914 923 960 968 992 1031 1038 1149 1214 1254 1297 1325 2859 3052 3056 3063 3070", "poses_and_their_eV_above_it_on_the_structures_mesh": [["Al to 2 Al and 2 Ir; C to 1 Ir (×4); C to 1 Al", 0.0], ["Al to 1 Al and 2 Ir; C to 1 Ir (×4); I to 1 Ir", 0.39]], "structure_Å": "Al1 0.00 0.00 1.78; C2 1.80 -2.73 1.96; H3 1.04 -3.36 2.44; C4 3.18 -3.17 1.93; H5 3.52 -4.08 2.42; C6 4.05 -1.94 1.93; H7 5.02 -1.96 2.42; C8 3.18 -0.79 1.96; H9 3.52 0.14 2.44; C10 1.74 -1.23 2.19; H11 1.50 -1.06 3.26; I12 -0.98 0.69 4.00; Al(s) -2.08 1.47 -0.01; Al(s) 1.40 -0.99 -0.13; Ir(s) -1.21 -1.00 -0.20; Ir(s) 0.54 1.48 -0.20; Ir(s) 2.30 -3.42 -0.10; Ir(s) 3.99 -1.03 -0.10"}, "notes_on_the_results": {"doubts": ["It has a ring that lies on the slab, and holds its Al by only one carbon, so it's well on the way to splitting."]}, "run_times": ["a search for a fragment's poses with the learned potential PET-MAD (76 atoms): 521 s on 16 vCPUs (AMD EPYC).", "relaxations with a learned potential, and not DFT (76 atoms): 24 s on one shared H100.", "rev-vdW-DF2 relaxation of a slab, 3 runs (64 to 76 atoms): 18 to 82 s each on 16 vCPUs (AMD EPYC, Intel Xeon).", "rev-vdW-DF2 single point on a slab, with a search for lower electronic states, 3 runs (64 to 76 atoms): 18 to 198 s each on 16 vCPUs (AMD EPYC).", "r²SCAN+rVV10 single point on a slab, with a search for lower electronic states, 2 runs (64 to 76 atoms): 67 to 96 s each on 16 vCPUs (AMD EPYC).", "optB88-vdW single point on a slab, with a search for lower electronic states, 2 runs (64 to 76 atoms): 24 to 228 s each on 16 vCPUs (AMD EPYC, Intel Xeon).", "RPBE single point on a slab, with a search for lower electronic states, 2 runs (64 to 76 atoms): 18 to 76 s each on 16 vCPUs (AMD EPYC, Intel Xeon).", "rev-vdW-DF2 force constants of an adsorbate by finite differences in the DFT code, 2 runs (76 atoms): 366 to 381 s each on 16 vCPUs (AMD EPYC)."]}